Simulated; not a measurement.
{"formula": "HoHS", "space_group": "P-6m2", "property": "orbital make-up of the electronic states", "method": {"name": "r²SCAN, with Löwdin's projections of the states", "program": "our DFT code", "known_error": "In our tests on 61 crystals, our DFT code and VASP agreed within 0.05 eV on a centre and 1 point on a share nine times in ten, but another choice of orbitals often changes a share by 10 to 60% of itself, and typically moves a centre by 0.1 eV, or by 0.3 for an early metal's d and 0.7 for a metal's p."}, "notes": ["Our DFT code projects the states on free atoms' orbitals, made orthogonal by Löwdin's method, and our own script averages over energy, so counts and shares are approximate.", "A shell's centre is the mean energy of the middle 80% of its filled states, over all its element's atoms, and its marks are the means around their 10% and 90% points. Its count includes its share of the bonds, so a formally empty shell has one too.", "Energies are from the valence-band top, and states are counted down to −12 eV, or −17 for Ho 5d and S 3p. A shell may have gaps between its marks, so its centre is a mean and needn't be a level. Weight in a distant band can pull a mark far out, and the centre too.", "The shares of the highest filled and the lowest empty state are means over any states that are degenerate with them. Those within 0.3 eV can differ, since a flatter band nearby can outweigh that state.", "The rest of the states lies in shells that aren't named, such as most elements' outer s, or in no orbital, as between the atoms. Most metals' empty p shells aren't projected on, so their neighbours' counts and shares take in part of that weight.", "The d shell of Ho is wide enough to take in part of the neighbours' states, so its weight in the filled states can be too high.", "The remaining notes are on the crystal's structure and ground state.", "Ho is calculated as trivalent, with its 4f electrons held in the core, so their moment and levels are left out. Its PAW file is pslibrary's, regenerated with an added f projector that was set by agreement with VASP.", "The gap in r²SCAN is usually too narrow, but the 4f levels that are left out, above all Pr's and Tb's, can really lie inside a wide gap, and make the real one narrower still."], "values": {"filled_shells": {"Ho 5d": {"electrons_per_atom": 2.0, "centre_eV": null, "lower_mark_eV": null, "upper_mark_eV": -1.6}, "H 1s": {"electrons_per_atom": 1.1, "centre_eV": -3.24, "lower_mark_eV": -5.1, "upper_mark_eV": -1.4}, "S 3p": {"electrons_per_atom": 4.6, "centre_eV": -2.72, "lower_mark_eV": -4.7, "upper_mark_eV": -1.5}}, "shares_within_0.3_eV_of_the_valence_band_top_percent": {"S 3p": 48, "H 1s": 38, "Ho 5d": 12, "the rest": 1}, "shares_within_0.3_eV_of_the_conduction_band_bottom_percent": {"Ho 5d": 61, "H 1s": 11, "S 3p": 3, "the rest": 25}, "shares_of_the_highest_filled_state_percent": {"S 3p": 49, "H 1s": 42, "Ho 5d": 7, "the rest": 1}, "shares_of_the_lowest_empty_state_percent": {"Ho 5d": 63, "H 1s": 11, "the rest": 26}}, "structure": {"cell": {"a": 3.71, "c": 3.718}, "sites": [["Ho", "1a", 0, 0, 0], ["H", "1c", "1/3", "2/3", 0], ["S", "1f", "2/3", "1/3", 0.5]], "relaxed_in": "r²SCAN", "starting_structure": "a calculated one, made by putting other elements into a structure from the Materials Project or the Crystallography Open Database and relaxing it with the learned potential PET-OMat"}, "ground_state": {"method": "r²SCAN", "program": "our DFT code", "energy_above_hull_meV_per_atom": 0, "magnetic_order_without_4f_moments": "none"}, "notes_on_the_results": {"notes": ["Part of Ho 5d lies far down, among the s bands, which pull its lower mark down to −9.7 eV, and can pull its centre too, which comes out at −3.32 eV, so neither is given as a value."]}, "run_times": {"this_property": ["Our DFT code, r²SCAN single point with density of states (3 atoms, 448 k-points, 4,335-point k-mesh for the density of states): 9 s on 4 vCPUs (Intel Xeon)."]}}